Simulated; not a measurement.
{"formula": "Y2ScPt4Ga3", "space_group": "P-4m2", "property": "orbital make-up of the electronic states", "method": {"name": "r²SCAN, with Löwdin's projections of the states", "program": "our DFT code", "known_error": "In our tests on 61 crystals, our DFT code and VASP agreed within 0.05 eV on a centre and 1 point on a share nine times in ten, but another choice of orbitals often changes a share by 10 to 60% of itself, and typically moves a centre by 0.1 eV, or by 0.3 for an early metal's d and 0.7 for a metal's p."}, "notes": ["Our DFT code projects the states on free atoms' orbitals, made orthogonal by Löwdin's method, and our own script averages over energy, so counts and shares are approximate.", "A shell's centre is the mean energy of the middle 80% of its filled states, over all its element's atoms, and its marks are the means around their 10% and 90% points. Its count includes its share of the bonds, so a formally empty shell has one too.", "Energies are from the Fermi level, and states are counted down to −12 eV, or −17 for Y 4d, Sc 3d, Ga 4s and Ga 4p. A shell may have gaps between its marks, so its centre is a mean and needn't be a level. Weight in a distant band can pull a mark far out, and the centre too.", "Densities of states are of both spins, and are converged to about 5%, except beside narrow peaks and in dips. Those at the Fermi level are averaged over about 0.1 eV, so beside a steep edge they take in its tail.", "The rest of the states lies in shells that aren't named, such as most elements' outer s, or in no orbital, as between the atoms. Most metals' empty p shells aren't projected on, so their neighbours' counts and shares take in part of that weight.", "The d shells of Y and Sc are wide enough to take in part of the neighbours' states, so their weight in the filled states and at the Fermi level can be too high.", "These states are calculated without spin–orbit coupling, which would split Pt 5d."], "structure": {"cell": {"a": 4.08, "c": 11.342}, "sites": [["Y", "2g", 0, 0.5, 0.2643], ["Sc", "1a", 0, 0, 0], ["Pt", "1c", 0.5, 0.5, 0.5], ["Pt", "1d", 0, 0, 0.5], ["Pt", "2g", 0, 0.5, 0.848], ["Ga", "1b", 0.5, 0.5, 0], ["Ga", "2g", 0, 0.5, 0.6306]], "relaxed_in": "r²SCAN", "starting_structure": "a calculated one from the Alexandria database"}, "values": {"filled_shells": {"Y 4d": {"electrons_per_atom": 1.9, "centre_eV": -2.77, "lower_mark_eV": -6.7, "upper_mark_eV": -0.3}, "Sc 3d": {"electrons_per_atom": 1.8, "centre_eV": -2.57, "lower_mark_eV": -5.5, "upper_mark_eV": -0.2}, "Pt 5d": {"electrons_per_atom": 8.9, "centre_eV": -3.88, "lower_mark_eV": -5.5, "upper_mark_eV": -2.4}, "Ga 4s": {"electrons_per_atom": 1.2, "centre_eV": -7.19, "lower_mark_eV": -9.1, "upper_mark_eV": -2.0}, "Ga 4p": {"electrons_per_atom": 2.4, "centre_eV": -3.42, "lower_mark_eV": -6.2, "upper_mark_eV": -0.6}}, "states_at_the_fermi_level_per_eV_per_atom": 0.56, "mean_states_per_eV_per_atom_in_ranges_from_the_fermi_level": {"−1.5 to 0 eV": 0.43, "−0.3 to 0 eV": 0.48, "0 to 0.3 eV": 0.63, "0 to 1.5 eV": 0.56}, "shares_at_the_fermi_level_percent": {"Y 4d": 32, "Ga 4p": 25, "Sc 3d": 14, "Pt 5d": 14, "Ga 4s": 2, "the rest": 12}, "states_at_the_fermi_level_per_eV_per_atom_of_its_element": {"Y 4d": 0.89, "Sc 3d": 0.8, "Pt 5d": 0.2, "Ga 4s": 0.037, "Ga 4p": 0.47}}, "ground_state": {"method": "r²SCAN", "program": "our DFT code", "energy_above_hull_meV_per_atom": 75, "magnetic_order": "none"}, "notes_on_the_results": {"notes": ["Within 1.5 eV of the Fermi level the density of states, per eV and atom and averaged over about 0.1 eV, is highest (0.76) at +0.40 eV. It stays above half of that from −1.28 to +1.18 eV. Within 1.5 eV of the Fermi level it is lowest (0.35) at +1.25 eV."]}, "run_times": {"this_property": ["Our DFT code, r²SCAN single point with density of states (10 atoms, 243 k-points, 1,536-point k-mesh for the density of states): 30 s on 16 vCPUs (AMD EPYC)."]}}